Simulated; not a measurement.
{"material": "amorphous BeSiO₃ on SiGe", "family": "amorphous insulators on silicon, germanium and other cubic channels", "design": {"channel": "SiGe", "host": "Be", "guest": "Si", "share": 0.5, "nitrogen": 0}, "what": "one periodic stack of amorphous BeSiO₃ and SiGe(001), with two interfaces", "formula": "Be30Ge44O106Si74", "method": "A stack is periodic, with two abrupt interfaces on SiGe(001), and has no native oxide, interlayer, hydrogen or fixed charge. The insulator has just enough extra anions to take the electrons of the faces' cut bonds. The channel is an unstrained, ordered cell of eight atoms, and not a random alloy. The insulator was melted and quenched between the faces by the learned potential PET-MAD, with every mass set to 25 u, under restraints that keep the channel whole, its back bonds free of anions, the anions apart and the film unpolarised. Then r²SCAN relaxed it for up to about eight steps at one k-point, with the channel's inner planes held, and lined up the two sides by the potentials at their atoms. The insulator's edges are medians over 6 cells of the glass alone, which PET-MAD quenched and r²SCAN relaxed. They are from PBE0 with 1/ε∞ of exact exchange, in one snapshot of PET-MAD's zero-point and 300 K vibrations. The channel's edges are HSE06's at r²SCAN's lattice, with the valence edge raised as spin–orbit coupling raises r²SCAN's. The code is our DFT code, but for the channel's lattice and spin–orbit shift and the glass's ε∞, which are VASP's.", "check_against_measurements": {"summary": "This method failed its check, against internal photoemission from one group on 12 channels and photoemission from seven groups on silicon. Between channels, a change in the insulator's conduction edge over the channel's valence edge was 0.68 eV off (root mean square), where 0.5 was allowed and predicting no change gives 0.70. A change of insulator was 0.69 eV off for electrons, against 0.64, and 0.87 for holes, against 0.92. Without silica, both were about twice as far off as predicting no change. Against internal photoemission, the conduction edges of insulators other than silica lay 0.5 eV too low on silicon, on average, and 0.5 eV too high on germanium. Barriers for holes were 0.7 eV too high on average, and Al₂O₃'s and HfO₂'s on silicon 0.9 to 2.3 eV too high. Nine of the alloy channels weren't compared, SiGe among them. The channel's gap, which the barrier for electrons subtracts, is unchecked, as are the density, the permittivity and the bonds.", "properties": {}}, "caveats": ["The potential feels no long-range field, and it sets where the ions near the interface end up, and so the interface's dipole. Melting eight pairs again in r²SCAN moved their mean barriers by up to 0.7 eV, and the standard errors leave that out.", "A stack has a gap if r²SCAN gives it over 0.3 eV at its one k-point. The others are averaged in, and the mean is unsound if they are the majority.", "By our own rule, a cell is partly crystallised if its cations' strongest Bragg peak is over half a perfect crystal's. Glassy ones have 0.15 to 0.4 of it, and some lie between.", "The hybrid's gaps of these glasses can miss those of real films by about 2 eV either way. Silica's is 9.9 eV against a measured 8.9 (Afanas'ev and Stesmans, 2000)."], "this_stack": {"electron_barrier_ev": 3.866, "hole_barrier_ev": 4.236, "r2scan_gap_at_one_k_point_ev": 0.196}, "mean_of_all_stacks": {"electron_barrier_ev": 3.663, "hole_barrier_ev": 4.439, "percent_with_a_gap": 90.0}, "partly_crystallised": false, "strongest_bragg_peak_of_the_cations": 0.21, "mean_atom_of_the_channel_faces": {"bonds_to_insulator_anions": 1.938, "bonds_to_insulator_cations": 0.0, "bonds_along_the_face": 0.125, "share_with_under_four_bonds": 0.062}, "largest_force_left_ev_angstrom": 0.12, "quench_ps": 13.8, "structure_from_learned_potential": {"lattice_angstrom": [[11.106, 0.0, 0.0], [0.0, 11.106, 0.0], [0.0, 0.0, 32.218]], "sites_fractional": [["Si", 0.9952, 0.0006, 0.4207], ["Ge", 0.209, 0.1941, 0.427], ["Si", 0.9684, 0.471, 0.4362], ["Ge", 0.281, 0.8086, 0.4226], ["Si", 0.5054, 0.0008, 0.4281], ["Ge", 0.8007, 0.2999, 0.4383], ["Si", 0.4226, 0.5189, 0.4405], ["Ge", 0.7849, 0.7901, 0.4446], ["Si", 0.1125, 0.3687, 0.392], ["Ge", 0.3817, 0.1242, 0.3852], ["Si", 0.1209, 0.8839, 0.3803], ["Ge", 0.3691, 0.6386, 0.3841], ["Si", 0.6337, 0.377, 0.3948], ["Ge", 0.8701, 0.141, 0.3877], ["Si", 0.6359, 0.8762, 0.3894], ["Ge", 0.8778, 0.631, 0.394], ["Si", 0.0021, 0.2521, 0.3443], ["Ge", 0.2524, 0.0058, 0.3411], ["Si", 0.0028, 0.743, 0.345], ["Ge", 0.2399, 0.498, 0.3465], ["Si", 0.5087, 0.2565, 0.3466], ["Ge", 0.7474, 0.0058, 0.3452], ["Si", 0.5111, 0.7535, 0.3453], ["Ge", 0.7491, 0.5066, 0.3479], ["Si", 0.1223, 0.125, 0.3016], ["Ge", 0.3778, 0.375, 0.3016], ["Si", 0.1223, 0.625, 0.3016], ["Ge", 0.3778, 0.875, 0.3016], ["Si", 0.6223, 0.125, 0.3016], ["Ge", 0.8778, 0.375, 0.3016], ["Si", 0.6223, 0.625, 0.3016], ["Ge", 0.8778, 0.875, 0.3016], ["Si", 0.0027, 0.0, 0.2585], ["Ge", 0.2472, 0.25, 0.2585], ["Si", 0.0027, 0.5, 0.2585], ["Ge", 0.2472, 0.75, 0.2585], ["Si", 0.5027, 0.0, 0.2585], ["Ge", 0.7472, 0.25, 0.2585], ["Si", 0.5027, 0.5, 0.2585], ["Ge", 0.7472, 0.75, 0.2585], ["Si", 0.1223, 0.375, 0.2154], ["Ge", 0.3778, 0.125, 0.2154], ["Si", 0.1223, 0.875, 0.2154], ["Ge", 0.3778, 0.625, 0.2154], ["Si", 0.6223, 0.375, 0.2154], ["Ge", 0.8778, 0.125, 0.2154], ["Si", 0.6223, 0.875, 0.2154], ["Ge", 0.8778, 0.625, 0.2154], ["Si", 0.0027, 0.25, 0.1724], ["Ge", 0.2472, 0.0, 0.1724], ["Si", 0.0027, 0.75, 0.1724], ["Ge", 0.2472, 0.5, 0.1724], ["Si", 0.5027, 0.25, 0.1724], ["Ge", 0.7472, 0.0, 0.1724], ["Si", 0.5027, 0.75, 0.1724], ["Ge", 0.7472, 0.5, 0.1724], ["Si", 0.1223, 0.125, 0.1293], ["Ge", 0.3778, 0.375, 0.1293], ["Si", 0.1223, 0.625, 0.1293], ["Ge", 0.3778, 0.875, 0.1293], ["Si", 0.6223, 0.125, 0.1293], ["Ge", 0.8778, 0.375, 0.1293], ["Si", 0.6223, 0.625, 0.1293], ["Ge", 0.8778, 0.875, 0.1293], ["Si", 0.0055, 0.0007, 0.0835], ["Ge", 0.2575, 0.2401, 0.0878], ["Si", 0.004, 0.4995, 0.0864], ["Ge", 0.2535, 0.7437, 0.0834], ["Si", 0.5084, 0.9927, 0.0884], ["Ge", 0.7441, 0.2577, 0.0852], ["Si", 0.4986, 0.5015, 0.0858], ["Ge", 0.7512, 0.7428, 0.0829], ["Si", 0.141, 0.3781, 0.0493], ["Ge", 0.3887, 0.1124, 0.0455], ["Si", 0.1288, 0.8716, 0.0392], ["Ge", 0.4037, 0.6382, 0.0372], ["Si", 0.6139, 0.3814, 0.0409], ["Ge", 0.8851, 0.1423, 0.0435], ["Si", 0.62, 0.8722, 0.0426], ["Ge", 0.8861, 0.6188, 0.0378], ["Si", 0.0334, 0.2564, 0.0054], ["Ge", 0.2957, 0.963, 0.9981], ["Si", 0.0302, 0.7295, 0.996], ["Ge", 0.2375, 0.52, 0.0014], ["Si", 0.5145, 0.2274, 0.0024], ["Ge", 0.7309, 0.0271, 0.0075], ["Si", 0.5274, 0.8094, 0.979], ["Ge", 0.7552, 0.4884, 0.9909], ["Si", 0.3412, 0.5286, 0.6797], ["O", 0.9982, 0.8838, 0.7523], ["O", 0.2268, 0.5142, 0.7914], ["O", 0.4785, 0.4561, 0.92], ["Be", 0.316, 0.8537, 0.7496], ["O", 0.2355, 0.7628, 0.4724], ["O", 0.9454, 0.1293, 0.7279], ["O", 0.6995, 0.8456, 0.7483], ["Be", 0.8061, 0.3138, 0.5325], ["O", 0.3719, 0.8879, 0.8789], ["O", 0.803, 0.5166, 0.7525], ["O", 0.391, 0.6491, 0.6991], ["Si", 0.6694, 0.5581, 0.7657], ["Be", 0.8125, 0.144, 0.7274], ["Si", 0.5068, 0.706, 0.5653], ["Si", 0.9708, 0.2129, 0.6014], ["Si", 0.3147, 0.9139, 0.6509], ["O", 0.1015, 0.1452, 0.7895], ["O", 0.0797, 0.7645, 0.6895], ["O", 0.0003, 0.6466, 0.755], ["O", 0.5404, 0.9124, 0.9384], ["Be", 0.944, 0.7783, 0.6692], ["O", 0.162, 0.3828, 0.5167], ["O", 0.5747, 0.9976, 0.7935], ["O", 0.2949, 0.262, 0.6463], ["O", 0.5371, 0.2326, 0.675], ["O", 0.2612, 0.7131, 0.8368], ["O", 0.704, 0.9561, 0.6328], ["O", 0.4232, 0.2799, 0.969], ["Be", 0.14, 0.7027, 0.6495], ["O", 0.6957, 0.9978, 0.8791], ["O", 0.1309, 0.0575, 0.7127], ["Si", 0.9365, 0.6023, 0.5959], ["Si", 0.8004, 0.2729, 0.9275], ["O", 0.796, 0.5655, 0.9382], ["O", 0.032, 0.5428, 0.5632], ["Si", 0.8833, 0.5073, 0.8988], ["O", 0.9012, 0.2641, 0.561], ["O", 0.2407, 0.4291, 0.9479], ["O", 0.7479, 0.3634, 0.6642], ["O", 0.911, 0.9318, 0.6759], ["O", 0.4011, 0.3523, 0.5254], ["O", 0.5469, 0.0203, 0.7157], ["O", 0.2397, 0.1064, 0.8497], ["Be", 0.7064, 0.7402, 0.7076], ["Be", 0.3187, 0.664, 0.6201], ["O", 0.6164, 0.6171, 0.8817], ["Si", 0.0769, 0.7627, 0.7399], ["O", 0.6188, 0.1929, 0.835], ["O", 0.6007, 0.7857, 0.6771], ["Si", 0.6183, 0.125, 0.8792], ["O", 0.7843, 0.3379, 0.972], ["O", 0.3423, 0.1565, 0.7148], ["Be", 0.6893, 0.6708, 0.9224], ["O", 0.7602, 0.1302, 0.682], ["Be", 0.6832, 0.2489, 0.6705], ["Si", 0.2458, 0.1619, 0.6112], ["Be", 0.2297, 0.657, 0.7968], ["O", 0.3825, 0.8249, 0.9865], ["O", 0.0309, 0.4922, 0.905], ["O", 0.3985, 0.9068, 0.4415], ["Be", 0.7442, 0.4597, 0.6324], ["Be", 0.916, 0.3994, 0.6607], ["O", 0.0018, 0.7043, 0.625], ["O", 0.2121, 0.7493, 0.7588], ["O", 0.179, 0.7832, 0.9109], ["O", 0.0241, 0.5313, 0.479], ["O", 0.4623, 0.8174, 0.7498], ["O", 0.9767, 0.7997, 0.954], ["O", 0.3002, 0.4214, 0.7105], ["Be", 0.387, 0.3835, 0.9421], ["O", 0.0976, 0.084, 0.4431], ["Si", 0.9053, 0.5777, 0.7234], ["O", 0.5468, 0.4507, 0.4281], ["O", 0.8751, 0.4982, 0.6235], ["O", 0.3169, 0.4243, 0.4533], ["Si", 0.8216, 0.0267, 0.6504], ["Be", 0.0817, 0.8653, 0.9222], ["O", 0.0942, 0.1431, 0.9793], ["Si", 0.2925, 0.7619, 0.8817], ["O", 0.0186, 0.359, 0.9683], ["O", 0.9013, 0.1675, 0.9299], ["Si", 0.5866, 0.871, 0.6365], ["O", 0.8973, 0.0863, 0.6136], ["O", 0.1506, 0.2926, 0.7302], ["O", 0.8434, 0.6962, 0.6963], ["O", 0.3028, 0.9119, 0.7014], ["O", 0.9083, 0.9058, 0.4441], ["O", 0.7644, 0.8051, 0.9052], ["O", 0.36, 0.3496, 0.7862], ["O", 0.6766, 0.2139, 0.9123], ["O", 0.8226, 0.6503, 0.5682], ["Si", 0.6267, 0.1348, 0.7896], ["O", 0.8346, 0.8631, 0.8203], ["Si", 0.1785, 0.0342, 0.8117], ["Be", 0.7769, 0.8882, 0.8631], ["Be", 0.4949, 0.3513, 0.7752], ["O", 0.4267, 0.6147, 0.478], ["O", 0.6087, 0.7016, 0.9613], ["Be", 0.6282, 0.1653, 0.4951], ["O", 0.7729, 0.9501, 0.9599], ["O", 0.7529, 0.2418, 0.4882], ["O", 0.3886, 0.6694, 0.9038], ["O", 0.0783, 0.9364, 0.8254], ["O", 0.6161, 0.1284, 0.9879], ["O", 0.9678, 0.4802, 0.6958], ["Be", 0.4384, 0.3147, 0.6436], ["Si", 0.1076, 0.3884, 0.9289], ["O", 0.5818, 0.8, 0.5924], ["O", 0.7535, 0.4417, 0.5326], ["O", 0.2602, 0.7891, 0.6299], ["O", 0.6024, 0.6319, 0.5372], ["Si", 0.3221, 0.6887, 0.5036], ["O", 0.7526, 0.143, 0.7683], ["Si", 0.4184, 0.9791, 0.9136], ["O", 0.8472, 0.5884, 0.8605], ["O", 0.565, 0.186, 0.5358], ["Be", 0.7502, 0.7918, 0.7905], ["O", 0.0552, 0.9973, 0.915], ["O", 0.6197, 0.6355, 0.7271], ["Si", 0.0425, 0.129, 0.9315], ["O", 0.4255, 0.5152, 0.8428], ["O", 0.534, 0.2166, 0.7587], ["Si", 0.4575, 0.253, 0.5584], ["O", 0.8392, 0.3693, 0.8926], ["O", 0.2468, 0.3608, 0.8594], ["Si", 0.3143, 0.4376, 0.8244], ["Be", 0.9673, 0.9002, 0.8023], ["Be", 0.2113, 0.229, 0.866], ["O", 0.4938, 0.3357, 0.5981], ["Si", 0.4764, 0.5635, 0.8876], ["Be", 0.8506, 0.8465, 0.9426], ["Be", 0.9967, 0.9897, 0.714], ["O", 0.2697, 0.209, 0.4772], ["O", 0.6942, 0.6631, 0.803], ["O", 0.5784, 0.0825, 0.4598], ["O", 0.9788, 0.2913, 0.6425], ["O", 0.4305, 0.6138, 0.5958], ["O", 0.3477, 0.1668, 0.5744], ["O", 0.2721, 0.9815, 0.7743], ["Si", 0.7121, 0.5556, 0.5585], ["O", 0.1161, 0.2465, 0.907], ["O", 0.4017, 0.7656, 0.5363], ["Be", 0.2635, 0.0321, 0.7255], ["O", 0.5864, 0.4488, 0.7782], ["O", 0.245, 0.0281, 0.6318], ["O", 0.4553, 0.9341, 0.6386], ["Be", 0.2601, 0.2808, 0.6956], ["O", 0.2352, 0.5796, 0.6468], ["Be", 0.244, 0.4017, 0.7547], ["Be", 0.6799, 0.9233, 0.9225], ["Be", 0.5032, 0.7117, 0.7137], ["Si", 0.5689, 0.9163, 0.7514], ["Si", 0.0804, 0.1698, 0.7411], ["Si", 0.4864, 0.1531, 0.7137], ["Si", 0.2876, 0.3422, 0.4955], ["Be", 0.7194, 0.6169, 0.8482], ["O", 0.2254, 0.6016, 0.5258], ["O", 0.1214, 0.6209, 0.9834], ["O", 0.4824, 0.0944, 0.8926], ["O", 0.3161, 0.0208, 0.9464], ["O", 0.4461, 0.4566, 0.6543], ["O", 0.1144, 0.1821, 0.5912], ["Be", 0.5064, 0.4837, 0.6108], ["O", 0.6481, 0.5149, 0.6035], ["Si", 0.1062, 0.5166, 0.5219]]}, "structure_after_r2scan": {"lattice_angstrom": [[11.106, 0.0, 0.0], [0.0, 11.106, 0.0], [0.0, 0.0, 32.218]], "sites_fractional": [["Si", 0.9964, 0.0025, 0.4226], ["Ge", 0.2081, 0.1934, 0.4289], ["Si", 0.962, 0.47, 0.4374], ["Ge", 0.2787, 0.8068, 0.4232], ["Si", 0.5052, 0.9952, 0.4305], ["Ge", 0.7955, 0.2998, 0.4388], ["Si", 0.4197, 0.5196, 0.4417], ["Ge", 0.7911, 0.8024, 0.4539], ["Si", 0.11, 0.3703, 0.3918], ["Ge", 0.3816, 0.1226, 0.3856], ["Si", 0.1189, 0.8829, 0.3817], ["Ge", 0.3691, 0.6381, 0.3848], ["Si", 0.6292, 0.3773, 0.3964], ["Ge", 0.8685, 0.1402, 0.3888], ["Si", 0.639, 0.87, 0.3892], ["Ge", 0.8695, 0.636, 0.3941], ["Si", 0.0004, 0.2503, 0.3446], ["Ge", 0.2509, 0.0039, 0.3419], ["Si", 0.0004, 0.7428, 0.3457], ["Ge", 0.2397, 0.4979, 0.3467], ["Si", 0.5085, 0.2562, 0.3475], ["Ge", 0.7468, 0.0041, 0.3458], ["Si", 0.5101, 0.7532, 0.3455], ["Ge", 0.7465, 0.5042, 0.3483], ["Si", 0.1223, 0.125, 0.3016], ["Ge", 0.3778, 0.375, 0.3016], ["Si", 0.1223, 0.625, 0.3016], ["Ge", 0.3778, 0.875, 0.3016], ["Si", 0.6223, 0.125, 0.3016], ["Ge", 0.8778, 0.375, 0.3016], ["Si", 0.6223, 0.625, 0.3016], ["Ge", 0.8778, 0.875, 0.3016], ["Si", 0.0027, 0.0, 0.2585], ["Ge", 0.2472, 0.25, 0.2585], ["Si", 0.0027, 0.5, 0.2585], ["Ge", 0.2472, 0.75, 0.2585], ["Si", 0.5027, 0.0, 0.2585], ["Ge", 0.7472, 0.25, 0.2585], ["Si", 0.5027, 0.5, 0.2585], ["Ge", 0.7472, 0.75, 0.2585], ["Si", 0.1223, 0.375, 0.2154], ["Ge", 0.3778, 0.125, 0.2154], ["Si", 0.1223, 0.875, 0.2154], ["Ge", 0.3778, 0.625, 0.2154], ["Si", 0.6223, 0.375, 0.2154], ["Ge", 0.8778, 0.125, 0.2154], ["Si", 0.6223, 0.875, 0.2154], ["Ge", 0.8778, 0.625, 0.2154], ["Si", 0.0027, 0.25, 0.1724], ["Ge", 0.2472, 0.0, 0.1724], ["Si", 0.0027, 0.75, 0.1724], ["Ge", 0.2472, 0.5, 0.1724], ["Si", 0.5027, 0.25, 0.1724], ["Ge", 0.7472, 0.0, 0.1724], ["Si", 0.5027, 0.75, 0.1724], ["Ge", 0.7472, 0.5, 0.1724], ["Si", 0.1223, 0.125, 0.1293], ["Ge", 0.3778, 0.375, 0.1293], ["Si", 0.1223, 0.625, 0.1293], ["Ge", 0.3778, 0.875, 0.1293], ["Si", 0.6223, 0.125, 0.1293], ["Ge", 0.8778, 0.375, 0.1293], ["Si", 0.6223, 0.625, 0.1293], ["Ge", 0.8778, 0.875, 0.1293], ["Si", 0.0037, 0.0023, 0.0838], ["Ge", 0.2561, 0.2413, 0.0885], ["Si", 0.0024, 0.5005, 0.0866], ["Ge", 0.2529, 0.7434, 0.0835], ["Si", 0.5056, 0.9945, 0.0885], ["Ge", 0.7439, 0.2577, 0.0856], ["Si", 0.4974, 0.5015, 0.0863], ["Ge", 0.7494, 0.7436, 0.0834], ["Si", 0.1385, 0.3777, 0.0499], ["Ge", 0.3837, 0.1139, 0.0458], ["Si", 0.1257, 0.8723, 0.0401], ["Ge", 0.4058, 0.639, 0.0375], ["Si", 0.6105, 0.3792, 0.0418], ["Ge", 0.8824, 0.1422, 0.0428], ["Si", 0.6179, 0.8726, 0.0433], ["Ge", 0.8822, 0.6185, 0.038], ["Si", 0.0304, 0.2569, 0.0065], ["Ge", 0.2908, 0.9634, 0.9993], ["Si", 0.0277, 0.7286, 0.9978], ["Ge", 0.2365, 0.5204, 0.0034], ["Si", 0.5118, 0.2271, 0.0032], ["Ge", 0.7274, 0.0264, 0.0082], ["Si", 0.522, 0.8052, 0.9815], ["Ge", 0.7538, 0.4836, 0.9924], ["Si", 0.3332, 0.5275, 0.6798], ["O", 0.9904, 0.882, 0.7528], ["O", 0.2192, 0.5144, 0.7918], ["O", 0.4725, 0.4551, 0.9206], ["Be", 0.308, 0.8526, 0.7493], ["O", 0.2294, 0.7635, 0.473], ["O", 0.9361, 0.1265, 0.7282], ["O", 0.6914, 0.844, 0.7488], ["Be", 0.8005, 0.3127, 0.5324], ["O", 0.368, 0.8864, 0.8802], ["O", 0.7956, 0.5167, 0.7536], ["O", 0.382, 0.6464, 0.7006], ["Si", 0.6613, 0.5567, 0.7664], ["Be", 0.8034, 0.1418, 0.7268], ["Si", 0.4988, 0.7034, 0.5653], ["Si", 0.9641, 0.2115, 0.6017], ["Si", 0.3079, 0.9128, 0.6507], ["O", 0.0915, 0.1425, 0.7893], ["O", 0.0725, 0.7633, 0.6898], ["O", 0.9932, 0.6447, 0.7552], ["O", 0.5358, 0.9094, 0.9403], ["Be", 0.9363, 0.7758, 0.6693], ["O", 0.1602, 0.3826, 0.5184], ["O", 0.5663, 0.996, 0.794], ["O", 0.2875, 0.261, 0.6464], ["O", 0.5293, 0.2316, 0.6758], ["O", 0.2536, 0.7121, 0.8377], ["O", 0.6967, 0.9533, 0.6326], ["O", 0.4209, 0.2793, 0.9697], ["Be", 0.1323, 0.7026, 0.6495], ["O", 0.6902, 0.9936, 0.88], ["O", 0.1221, 0.0554, 0.7126], ["Si", 0.9292, 0.6001, 0.5963], ["Si", 0.7976, 0.2693, 0.9282], ["O", 0.7918, 0.5625, 0.9395], ["O", 0.0253, 0.5401, 0.5641], ["Si", 0.878, 0.5053, 0.8997], ["O", 0.8944, 0.2633, 0.5617], ["O", 0.2364, 0.4283, 0.9491], ["O", 0.7401, 0.3613, 0.6645], ["O", 0.9023, 0.9296, 0.6762], ["O", 0.3985, 0.3543, 0.5265], ["O", 0.5386, 0.0191, 0.7163], ["O", 0.2316, 0.1069, 0.8493], ["Be", 0.6983, 0.7375, 0.7078], ["Be", 0.3092, 0.662, 0.619], ["O", 0.611, 0.6145, 0.8827], ["Si", 0.0693, 0.7612, 0.7402], ["O", 0.6132, 0.1898, 0.8355], ["O", 0.5932, 0.7839, 0.6774], ["Si", 0.6142, 0.1216, 0.8797], ["O", 0.7795, 0.3337, 0.9729], ["O", 0.3337, 0.1548, 0.7151], ["Be", 0.6836, 0.6676, 0.9236], ["O", 0.752, 0.1275, 0.6816], ["Be", 0.6748, 0.2466, 0.6702], ["Si", 0.2397, 0.1613, 0.6108], ["Be", 0.2221, 0.6571, 0.7974], ["O", 0.3765, 0.8266, 0.9877], ["O", 0.0256, 0.4917, 0.9064], ["O", 0.3985, 0.902, 0.4433], ["Be", 0.7366, 0.4576, 0.6326], ["Be", 0.9074, 0.3971, 0.661], ["O", 0.9944, 0.7021, 0.6255], ["O", 0.204, 0.7489, 0.7596], ["O", 0.1763, 0.7821, 0.9126], ["O", 0.0176, 0.5275, 0.4805], ["O", 0.454, 0.8162, 0.7504], ["O", 0.973, 0.7971, 0.9555], ["O", 0.2912, 0.4204, 0.7106], ["Be", 0.3817, 0.382, 0.9429], ["O", 0.0974, 0.0863, 0.4455], ["Si", 0.8973, 0.5757, 0.7238], ["O", 0.5437, 0.4472, 0.4311], ["O", 0.8679, 0.4968, 0.6243], ["O", 0.3122, 0.4262, 0.4544], ["Si", 0.8141, 0.0243, 0.65], ["Be", 0.0781, 0.8635, 0.9235], ["O", 0.0921, 0.1438, 0.9805], ["Si", 0.2877, 0.761, 0.8824], ["O", 0.0148, 0.3593, 0.9695], ["O", 0.8993, 0.1654, 0.9315], ["Si", 0.5794, 0.8682, 0.6365], ["O", 0.8911, 0.0841, 0.6137], ["O", 0.1428, 0.2904, 0.7307], ["O", 0.8357, 0.6941, 0.6969], ["O", 0.2949, 0.9104, 0.7012], ["O", 0.9111, 0.914, 0.45], ["O", 0.7598, 0.8021, 0.9061], ["O", 0.3527, 0.3495, 0.7866], ["O", 0.6746, 0.2096, 0.9128], ["O", 0.8149, 0.6492, 0.569], ["Si", 0.6179, 0.1333, 0.7897], ["O", 0.8279, 0.8606, 0.8208], ["Si", 0.1706, 0.0333, 0.8116], ["Be", 0.7719, 0.8849, 0.8639], ["Be", 0.4873, 0.35, 0.7755], ["O", 0.4199, 0.6142, 0.4797], ["O", 0.605, 0.6995, 0.9626], ["Be", 0.6269, 0.1628, 0.4966], ["O", 0.7684, 0.9474, 0.9607], ["O", 0.7498, 0.2404, 0.4892], ["O", 0.3838, 0.6682, 0.9043], ["O", 0.0709, 0.9353, 0.8261], ["O", 0.613, 0.1276, 0.9889], ["O", 0.9589, 0.476, 0.6969], ["Be", 0.4309, 0.3136, 0.644], ["Si", 0.1035, 0.3882, 0.9299], ["O", 0.5742, 0.7958, 0.593], ["O", 0.7479, 0.4407, 0.5334], ["O", 0.2533, 0.7879, 0.6299], ["O", 0.5951, 0.63, 0.5375], ["Si", 0.3143, 0.689, 0.5042], ["O", 0.7424, 0.1431, 0.7676], ["Si", 0.4151, 0.9767, 0.9152], ["O", 0.8406, 0.5857, 0.8614], ["O", 0.5623, 0.1855, 0.5371], ["Be", 0.7428, 0.7901, 0.7907], ["O", 0.053, 0.9956, 0.9171], ["O", 0.6111, 0.6342, 0.728], ["Si", 0.0406, 0.1281, 0.9327], ["O", 0.4188, 0.5141, 0.8432], ["O", 0.5238, 0.215, 0.7594], ["Si", 0.4534, 0.253, 0.5587], ["O", 0.8355, 0.367, 0.8938], ["O", 0.2398, 0.3608, 0.8596], ["Si", 0.3069, 0.4379, 0.8246], ["Be", 0.9604, 0.8982, 0.8025], ["Be", 0.2042, 0.229, 0.8662], ["O", 0.4886, 0.3339, 0.5991], ["Si", 0.4705, 0.5618, 0.888], ["Be", 0.8462, 0.8437, 0.9436], ["Be", 0.9878, 0.9872, 0.714], ["O", 0.2709, 0.2094, 0.4788], ["O", 0.6864, 0.6617, 0.8038], ["O", 0.5777, 0.0753, 0.4626], ["O", 0.9709, 0.2881, 0.6434], ["O", 0.4227, 0.6108, 0.5959], ["O", 0.3424, 0.1672, 0.5746], ["O", 0.2638, 0.9805, 0.7742], ["Si", 0.7047, 0.5543, 0.5588], ["O", 0.1122, 0.246, 0.9081], ["O", 0.3931, 0.7655, 0.5375], ["Be", 0.2551, 0.0307, 0.7252], ["O", 0.5799, 0.4463, 0.7796], ["O", 0.2392, 0.028, 0.6319], ["O", 0.449, 0.9329, 0.6391], ["Be", 0.2516, 0.2797, 0.6956], ["O", 0.2276, 0.5789, 0.6469], ["Be", 0.2361, 0.4002, 0.7547], ["Be", 0.6744, 0.9194, 0.9238], ["Be", 0.4944, 0.7098, 0.7143], ["Si", 0.561, 0.9147, 0.7517], ["Si", 0.0712, 0.1677, 0.7409], ["Si", 0.4777, 0.1515, 0.7141], ["Si", 0.2853, 0.3438, 0.4963], ["Be", 0.7131, 0.6145, 0.8488], ["O", 0.2171, 0.6037, 0.5271], ["O", 0.1219, 0.6226, 0.9857], ["O", 0.4789, 0.0919, 0.8939], ["O", 0.3136, 0.0216, 0.9478], ["O", 0.4388, 0.4558, 0.6548], ["O", 0.1077, 0.1812, 0.5915], ["Be", 0.4995, 0.4818, 0.6111], ["O", 0.6407, 0.5142, 0.604], ["Si", 0.101, 0.515, 0.5229]]}, "definitions": "The barrier for holes is the channel's valence edge less the insulator's, and that for electrons is the insulator's conduction edge less the channel's. By our own rule, the glass's valence edge passes over one filled level for every 20 anions, which in oxides usually puts it 0.2 to 0.7 eV under the highest, and with nitrogen can put it further. Its conduction edge passes over up to as many empty levels that are spread over fewer than ten atoms.", "run_times": ["r²SCAN and HSE06 on the channel's crystal in our DFT code (8 atoms): 40 s on 16 vCPUs (AMD EPYC).", "melt, quench and vibrations of the glass with PET-MAD, 6 runs (130 atoms): 3,384 to 3,526 s each on 4 vCPUs (AMD EPYC).", "r²SCAN relaxation of the glass in our DFT code, 6 runs (130 atoms): 120 to 765 s each on 16 vCPUs (AMD EPYC, Intel Xeon).", "levels of the glass in our DFT code, once with HSE06 and twice with dielectric-dependent PBE0, 6 runs (130 atoms): 273 to 659 s each on 16 vCPUs (AMD EPYC, Intel Xeon).", "melt and quench of the insulator on the channel with PET-MAD, 10 runs (254 atoms): 1,217 to 1,879 s each on 16 vCPUs (AMD EPYC).", "r²SCAN relaxation of the stack in our DFT code, 10 runs (254 atoms): 165 to 442 s each on 16 vCPUs (AMD EPYC, Intel Xeon)."]}